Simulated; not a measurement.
{"formula": "AcInTeO6", "space_group": "P-31c", "property": "Bader charges", "method": {"name": "r²SCAN, with Bader's analysis of the density", "program": "our DFT code", "known_error": "In our tests on over 100 crystals, our DFT code's and VASP's mean charges of an element differed by 0.01 e in the median, and by about 0.3 e at most, in perchlorates, where our DFT code's match a calculation with all the electrons."}, "notes": ["A Bader charge is not an oxidation state: in a salt it's usually smaller, and in an alloy it also counts how the atoms share the space.", "Our own script averages the atoms' charges, and gives any maximum of the density on a bond between two like atoms of a non-metal or metalloid to those atoms.", "The values leave out spin–orbit coupling.", "The remaining notes are on the crystal's structure and ground state.", "The gap in r²SCAN is typically 20 to 30% too narrow, by our tests."], "values": {"mean_charges_e": {"In": 1.98, "Ac": 2.43, "Te": 3.42, "O": -1.31}, "mean_basin_volumes_Å3": {"In": 11.8, "Ac": 23.0, "Te": 8.5, "O": 15.4}}, "structure": {"cell": {"a": 5.437, "c": 10.62}, "sites": [["In", "2c", "1/3", "2/3", 0.25], ["Ac", "2b", 0, 0, 0], ["Te", "2d", "2/3", "1/3", 0.25], ["O", "12i", 0.0318, 0.3865, 0.6455]], "relaxed_in": "r²SCAN", "starting_structure": "a calculated one from the Alexandria database"}, "ground_state": {"method": "r²SCAN", "program": "our DFT code", "energy_above_hull_meV_per_atom": 0, "magnetic_order": "none"}, "run_times": {"this_property": ["Our DFT code, r²SCAN single point with Bader charges (18 atoms, 196 k-points): 65 s on 4 vCPUs (Intel Xeon)."]}}